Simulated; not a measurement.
{"formula": "CrRh12Zn3", "space_group": "P4/mmm", "property": "band gap", "method": {"name": "HSE06, without phonons or spin–orbit coupling", "program": "dft", "known_error": "In our tests HSE06 closed several narrow gaps, of up to 0.3 eV, and an optical one of 0.75 eV. A zero can also be false where the real crystal has a lower symmetry."}, "notes": ["The remaining notes are on the crystal's structure and ground state.", "r²SCAN puts the magnetic metals Cr, Fe and Co too low in energy beside many of their compounds, so one that has been made can seem unstable, most of all where that element is among its competing phases.", "r²SCAN can give a metal moments that are too large, or that the real one lacks, and can choose the wrong order."], "values": {"band_gap_eV": 0.0}, "structure": {"cell": {"a": 3.785, "c": 15.198}, "sites": [["Cr", "1a", 0, 0, 0], ["Rh", "1c", 0.5, 0.5, 0], ["Rh", "1d", 0.5, 0.5, 0.5], ["Rh", "2h", 0.5, 0.5, 0.2488], ["Rh", "4i", 0, 0.5, 0.1229], ["Rh", "4i", 0, 0.5, 0.3749], ["Zn", "1b", 0, 0, 0.5], ["Zn", "2g", 0, 0, 0.2504]], "relaxed_in": "r²SCAN", "starting_structure": "a calculated one from the Alexandria database"}, "ground_state": {"method": "r²SCAN", "program": "dft", "energy_above_hull_meV_per_atom": 62, "band_gap_eV": 0.0, "magnetic_order": "antiferromagnetic"}, "run_times": {"this_property": ["HSE06 single point with band energies (32 atoms, 18 k-points, bands at 7 k-points, spin-polarised): 2.2 min on 32 vCPUs (Intel Xeon).", "HSE06 single point (32 atoms, 18 k-points, spin-polarised): 2.0 min on 16 vCPUs (Intel Xeon).", "Together these used 1.7 vCPU-hours."]}}